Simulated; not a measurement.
{"formula": "SrSi7P10", "space_group": "P1", "property": "point defect", "of": {"defect": "P on Si's site", "site": ["Si", "1a", 0.6662, 0.3803, 0.1713]}, "method": {"name": "DD-RSH-CAM supercell at one k-point, with the atoms held where r²SCAN left them after a search in PBEsol, and corrected for its size", "program": "VASP 6.6.1, with our DFT code for the band gap and the permittivities, and pydefect 0.10.1 for the correction", "known_error": "This sort of defect wasn't checked systematically, but donors' levels deeper than 0.1 eV were 0.4 eV from measured ones on average, and anion vacancies' 0.2 eV."}, "notes": ["Charges from +1 to −1 were calculated, in a supercell of 54 atoms whose images lie 9.5 Å apart. There, at one mean-value k-point, away from Γ, VASP relaxed eleven defect structures with PBEsol, and then, with r²SCAN, the best at each charge that the defect held. A relaxation stops, often at its first step in the second functional, once it is predicted to gain under 4 meV more in the first or 8 meV in the second, and that gain is counted. One that runs out of steps may have up to 50 meV left. The size correction (after Kumagai and Oba) uses a static permittivity of 14.8 to 19.0 by axis. Of three sites it is on the one that is lowest at a charge of +1, by 0.10 and 0.25 eV in PBEsol. Its other charges were started only there, and on another site its levels may differ. Of the seven sites that Si has, only three were calculated.", "Only the nearest neighbours are listed, so longer bonds may be left out."], "caution": "Some of these results are doubtful; see the notes after them.", "values": {"host_band_gap_eV": 1.36, "stable_charges": [1, 0, -1], "transition_levels": [{"charges": "+1/0", "above_valence_band_eV": null, "below_conduction_band_eV": null}, {"charges": "0/-1", "above_valence_band_eV": null, "below_conduction_band_eV": null}]}, "structure": {"cell": {"a": 6.185, "b": 8.095, "c": 8.193, "alpha": 106.77, "beta": 99.14, "gamma": 105.19}, "sites": [["Sr", "1a", -0.0001, 0.0031, 0.0009], ["Si", "1a", 0.0431, 0.8233, 0.4481], ["Si", "1a", 0.2342, 0.5837, 0.0865], ["Si", "1a", 0.4197, 0.2963, 0.7406], ["Si", "1a", 0.4875, 0.6384, 0.5226], ["Si", "1a", 0.5702, 0.0096, 0.363], ["Si", "1a", 0.6662, 0.3803, 0.1713], ["Si", "1a", 0.9501, 0.4617, 0.6196], ["P", "1a", 0.1027, 0.3513, 0.8182], ["P", "1a", 0.2136, 0.7252, 0.6468], ["P", "1a", 0.28, 0.092, 0.4569], ["P", "1a", 0.3508, 0.4269, 0.2509], ["P", "1a", 0.443, 0.8462, 0.081], ["P", "1a", 0.5452, 0.1608, 0.9139], ["P", "1a", 0.6722, 0.5546, 0.7285], ["P", "1a", 0.7579, 0.9046, 0.5586], ["P", "1a", 0.8392, 0.2518, 0.3473], ["P", "1a", 0.9161, 0.6389, 0.1644]], "relaxed_in": "r²SCAN", "starting_structure": "a calculated one from the Open Quantum Materials Database"}, "ground_state": {"method": "r²SCAN", "program": "our DFT code", "energy_above_hull_meV_per_atom": 0, "magnetic_order": "none"}, "notes_on_the_results": {"notes": ["VASP then ran DD-RSH-CAM on three of the defect's structures and on the perfect cell, with the atoms held. Those are the states that were stable in r²SCAN or might become so, and the hybrid hasn't tested any other charge. The valence-band top is the perfect cell's highest level, moved by r²SCAN's step from its k-point to the true top, and the gap of 1.4 eV is DD-RSH-CAM's by our DFT code. DD-RSH-CAM's share of exact exchange falls from 100% at short range to 10% at long range, which is the inverse of the crystal's electronic permittivity, and is half way between at 0.4 Å.", "A carrier is widely spread in the hybrid. In so small a cell its exchange with itself and the size correction then make its level too deep, so that isn't settled.", "As the Fermi level rises through the gap, the defect's charge goes from +1 to 0, then −1. (+1/0) isn't settled, and came out 1.14 eV above the valence-band top and 0.22 eV below the conduction-band bottom. (0/−1) isn't settled, and came out 1.14 eV above the valence-band top and 0.22 eV below the conduction-band bottom.", "Counting from the valence-band top, the study from r²SCAN's energies, in HSE06's gap of 1.4 eV, has (+1/−1) at 1.15 eV. That puts (+1/−1) 0.21 eV below HSE06's conduction-band bottom.", "At a charge of +1, it has 4 P at 2.14 to 2.25 Å, where Si had 4 P at 2.19 to 2.30 Å. At a charge of 0, with one unpaired electron and 61% of the atoms' spin on three P, it has 4 P at 2.15 to 2.31 Å, where Si had 4 P at 2.19 to 2.30 Å. At a charge of −1, it has 4 P at 2.18 to 2.43 Å, where Si had 4 P at 2.19 to 2.30 Å, and lies 0.3 Å off the site.", "At a charge of 0 a carrier has a wide orbital, which in so small a cell gains up to 0.18 eV too much by exchange with itself, so it may be bound that much less.", "The remaining notes are on the crystal's structure and ground state.", "At its size, the gap in r²SCAN is typically 20 to 40% too narrow, by our tests, and can be under half the real one."]}, "run_times": {"this_property": ["Our DFT code, r²SCAN DFPT permittivity and Born charges with their ground state (18 atoms, 80 k-points, further k-points of its own for the field's response): 1.7 min on 16 vCPUs (AMD EPYC).", "Our DFT code, RPA@r²SCAN dielectric matrix at one q-point with its ground state (18 atoms, 2 k-points, 1,529 empty bands, 150 eV screening cutoff): 50 s on 16 vCPUs (AMD EPYC).", "Our DFT code, DD-RSH-CAM single point (18 atoms, 45 k-points): 3.1 min on 32 vCPUs (AMD EPYC).", "Our DFT code, DD-RSH-CAM's screened stand-in single point with band energies (18 atoms, 45 k-points, bands at 5 k-points): 4.0 min on 32 vCPUs (AMD EPYC).", "Our DFT code, r²SCAN single point (18 atoms, 36 k-points): 31 s on 4 vCPUs (AMD EPYC).", "Our DFT code, HSE06 single point with band energies (18 atoms, 45 k-points, bands at 5 k-points): 3.4 min on 32 vCPUs (AMD EPYC).", "Our DFT code, r²SCAN single point with band energies (18 atoms, 60 k-points, bands at 4 k-points): 13 s on 16 vCPUs (AMD EPYC).", "Our DFT code, r²SCAN DFPT Γ-point phonons, permittivity and Born charges with their ground state (18 atoms, 80 k-points, further k-points of its own for the field's response): 3.3 min on 16 vCPUs (AMD EPYC).", "pydefect, finite-size charge corrections, 12 runs: 2 to 3 s each on 4 vCPUs, summing to 27 s.", "Its runs, timed or not, include those on the perfect crystal, and the semilocal search for the defect's structures."]}}